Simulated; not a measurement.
{"formula": "C12H13CsO9", "space_group": "P-1", "property": "effective masses", "method": {"name": "r²SCAN+rVV10 without spin–orbit coupling or phonons, as the bare bands' conductivity masses, averaged over each edge's carriers at 300 K", "program": "The DFT code and BoltzTraP2 26.3.1"}, "notes": ["A carrier's mass is the harmonic mean over directions.", "The distance to the next band is the least at one k-point, among the states within 0.1 eV of the edge.", "A density-of-states mass gives the effective density of states at 300 K, and can lie under the conductivity mass where a band isn't parabolic.", "Values are capped at 50 mₑ. A heavier mass is only rough, and the interpolation's noise can make it far too light.", "Coordinates of k are in the reciprocal axes of the conventional cell.", "The remaining notes are on the crystal's structure and ground state.", "The gap in r²SCAN+rVV10 is typically 20 to 30% too narrow, by our tests."], "caution": "Some of these results are doubtful; see the notes after them.", "structure": {"cell": {"a": 8.048, "b": 9.612, "c": 9.791, "alpha": 117.1, "beta": 93.95, "gamma": 98.92}, "sites": [["Cs", "2i", 0.2334, 0.0471, 0.3134], ["H", "2i", 0.005, 0.439, 0.8077], ["H", "2i", 0.0154, 0.4096, 0.5406], ["H", "2i", 0.0756, 0.8132, 0.4365], ["H", "2i", 0.1588, 0.1408, 0.9889], ["H", "2i", 0.1741, 0.6907, 0.0278], ["H", "2i", 0.235, 0.8328, 0.5547], ["H", "2i", 0.2529, 0.6608, 0.3249], ["H", "2i", 0.2809, 0.4674, 0.9588], ["H", "2i", 0.2912, 0.5441, 0.5017], ["H", "2i", 0.3431, 0.086, 0.771], ["H", "2i", 0.4204, 0.8095, 0.9927], ["H", "2i", 0.4736, 0.4087, 0.0739], ["H", "2i", 0.5176, 0.695, 0.7335], ["C", "2i", 0.0081, 0.7509, 0.8951], ["C", "2i", 0.1235, 0.4987, 0.7927], ["C", "2i", 0.1238, 0.4774, 0.6316], ["C", "2i", 0.1591, 0.6803, 0.9114], ["C", "2i", 0.2442, 0.2554, 0.7533], ["C", "2i", 0.2685, 0.5485, 0.6111], ["C", "2i", 0.2727, 0.4358, 0.8356], ["C", "2i", 0.3113, 0.9119, 0.8723], ["C", "2i", 0.3285, 0.7632, 0.8863], ["C", "2i", 0.4008, 0.6375, 0.7534], ["C", "2i", 0.4432, 0.5203, 0.8144], ["C", "2i", 0.4625, 0.5944, 0.2971], ["O", "2i", 0.0394, 0.2397, 0.2206], ["O", "2i", 0.0675, 0.1998, 0.9798], ["O", "2i", 0.1208, 0.1643, 0.6556], ["O", "2i", 0.1956, 0.8085, 0.448], ["O", "2i", 0.2724, 0.0218, 0.9899], ["O", "2i", 0.3011, 0.5742, 0.2411], ["O", "2i", 0.3424, 0.9214, 0.7513], ["O", "2i", 0.3665, 0.2074, 0.8052], ["O", "2i", 0.4734, 0.3052, 0.5709]], "relaxed_in": "r²SCAN+rVV10", "starting_structure": "a measured one from the Crystallography Open Database"}, "values": {"electron_mass_mₑ": 10, "electron_masses_by_direction_mₑ": {"at 14° from [10−1]": 4.8, "at 5° from [101]": 24, "at 6° from the normal to the ac plane": 28}, "electron_density_of_states_mass_mₑ": 8.4, "effective_density_of_conduction_states_at_300_K_per_cm3": 6.2e+20, "conduction_bottom_at": "zone-boundary point k = (0.5, −0.5, 0)", "distance_to_the_next_conduction_band_eV": 0.02, "hole_mass_mₑ": 16, "hole_masses_by_direction_mₑ": {"along [101]": 8.8, "at 16° from the normal to the ac plane": 18, "at 20° from [10−1]": "over 50"}, "hole_density_of_states_mass_mₑ": 11, "effective_density_of_valence_states_at_300_K_per_cm3": 9.3e+20, "valence_top_at": "Γ", "distance_to_the_next_valence_band_eV": 0.04}, "ground_state": {"method": "r²SCAN+rVV10", "program": "dft", "energy_above_hull_meV_per_atom": 151, "magnetic_order": "none"}, "notes_on_the_results": {"notes": ["Holes, whose edge lies at Γ: 8.76 mₑ along [101], 17.8 at 16° from the normal to the ac plane and 87 at 20° from [10−1], with a harmonic mean of 16.5. Their density-of-states mass, with all bands and valleys, is 11.1 mₑ. At the edge's own wavevector, the next band lies 0.16 eV lower. Among the states within 0.1 eV of the edge, that vertical distance falls to about 0.04 eV."], "on_the_method": {"known_error": "We have no test on bands as narrow as its electrons' and holes', whose masses depend strongly on the functional, and whose real carriers often hop as small polarons."}}, "run_times": {"this_property": ["r²SCAN+rVV10 single point with band energies, 6 runs (70 atoms, 18 k-points): from 11 s (bands at 1 k-point) to 78 s (bands at 320 k-points) on 16 vCPUs (AMD EPYC), summing to 4.0 min.", "BoltzTraP2, band interpolation and Boltzmann transport (70 atoms, 7 bands, 316 irreducible k-points): 4 s on 4 vCPUs (AMD EPYC).", "Together these used 64 vCPU-minutes."]}}